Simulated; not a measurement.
{"formula": "TiMnIrGa", "space_group": "I-4m2", "property": "altermagnetism and spin splitting", "method": {"name": "r²SCAN", "program": "dft", "known_error": "Its classing of a given order agreed with a second analysis for all 137 antiferromagnets in our tests, so it is as sure as the calculated order and structure."}, "notes": ["In the calculated order, spins are opposed in half of the Mn–Mn pairs at 4.29 Å and in all at 4.44 Å. The real crystal's pattern can be another.", "The values leave out spin–orbit coupling.", "The remaining notes are on the crystal's structure and ground state.", "r²SCAN can choose the wrong magnetic order, or give one to a crystal that really has none."], "caution": "The crystal's structure or ground state is in some doubt; see the notes after the results.", "structure": {"cell": {"a": 4.442, "c": 5.847}, "sites": [["Ti", "2a", 0, 0, 0], ["Mn", "2c", 0, 0.5, 0.25], ["Ir", "2d", 0, 0.5, 0.75], ["Ga", "2b", 0, 0, 0.5]], "relaxed_in": "r²SCAN", "starting_structure": "a calculated one from the Open Quantum Materials Database"}, "values": {"is_altermagnet": false, "largest_spin_moment_within_a_sphere_μB": 3.7}, "ground_state": {"method": "r²SCAN", "program": "dft", "energy_above_hull_meV_per_atom": 28, "magnetic_order": "antiferromagnetic"}, "notes_on_the_results": {"notes": ["It isn't an altermagnet, since a translation takes one spin's atoms to the other's, which makes the two spins' bands the same at every k-point. None of the orders that were searched is one.", "The remaining notes are on the crystal's structure and ground state.", "The crystal's relaxation began in space group F-43m with 4 atoms in the primitive cell, and didn't keep that symmetry.", "Calculated moments can open a gap as narrow as this crystal's in one that is really a metal, as r²SCAN's do in TaSe₂, though a real gap may also be wider."]}}